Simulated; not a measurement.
{"molecule": "RuH", "what": "How ruthenium monohydride ionises, takes up an electron and breaks into ions, in the gas", "formula": "HRu", "about": "Each species is calculated as one molecule in vacuum, in its lowest form found. Molecules are chosen to fill series, and some have never been made.", "series": ["The ions of MH, in the gas", "The ions of RuX, in the gas", "The ions of RuOₙH, in the gas", "The ions of RuHₙ, in the gas", "The ions of RuHFₙ, in the gas", "The ions of RuHClₙ, in the gas", "The ions of RuH(CO)ₙ, in the gas", "The ions of RuH(PF3)ₙ, in the gas", "Ions by the loss of H from MH, in the gas", "Ions by the loss of X from RuX, in the gas", "Ions by the loss of H from RuOₙH, in the gas", "Ions by the loss of H from RuHₙ, in the gas", "Ions by the loss of H from RuHFₙ, in the gas", "Ions by the loss of H from RuHClₙ, in the gas", "Ions by the loss of H from RuH(CO)ₙ, in the gas", "Ions by the loss of H from RuH(PF3)ₙ, in the gas"], "method": {"program": "PySCF 2.15.1, with density fitting. Our own code converges most of its orbitals, by direct minimisation, moves the atoms, and does some of its sums in a faster order.", "structures": "Relaxed in ωB97X-D3(BJ) and def2-TZVP (def2-SVP on C and H past 12 atoms), with core potentials beyond Kr, and with diffuse s and p functions for an anion. Differences of its forces gave the harmonic vibrations. Hirshfeld's charges and spins rest on spherical, spin-restricted Hartree–Fock atoms in their ground configurations, with fractional fillings.", "search": "A neutral's shapes, conformers and spins were searched with the learned potential OrbMol-v2, and then with DFT. Each ion was relaxed in its likely spins, first in def2-SVP, from the neutral's structure, from forms that the potential proposed and, with up to 8 atoms, from stretched and bent ones. It's the lowest form that any start reached, even if its bonds changed. Other isomers weren't searched for, and may lie lower.", "energies": "Differences of single points on those structures, with all electrons and scalar relativity (X2C), in x2c-TZVPPall with diffuse s, p and d functions (on H, x2c-TZVPall with a diffuse s). Each electronic state is the lowest found in ωB97X-D3(BJ), and the other methods start from it. Open shells are unrestricted, and so is a singlet where that was found to lower it. The main method is ωB97M-V, whose VV10 term is added after convergence, and B2GP-PLYP is a double hybrid. Each species has the spin that is lowest in ωB97M-V, unless all three other functionals put another lower. PBE0, and r²SCAN more so, tend to spread a hole or an extra electron too widely, which makes such ions too stable. An anion counts only if it holds its electron, in ωB97M-V and at its own structure, since the energy of one that doesn't depends on the basis.", "CCSD(T)": "On BHandHLYP's determinant of the same state, in x2c-QZVPPall with diffuse s to f functions (on H, x2c-TZVPPall with diffuse s and p). The empty orbitals are cut to the natural ones with fillings over about 10⁻⁴, and MP2 adds the rest. The valence is correlated, with the outer core of groups 1 to 12 and the filled d shell of groups 13 and 14. It isn't extrapolated to a complete basis.", "shared_terms": "Every method's value includes the same spin–orbit shift, from two-component X2C with Boettger's screening, in a split-valence basis, with 30% exact and 70% non-collinear Slater exchange, whose spin part is scaled where a transition metal's spin would otherwise change. In tests that scaling itself lowered a state by up to 0.14 eV (2% of an ionisation energy), and which states had it isn't recorded. The shift can also miss much of a degenerate level's lowering, which matters most in small radicals of heavy metals. Adiabatic values and thresholds are for 0 K, with the same unscaled zero-point energies. Vertical ones have none. An affinity is positive where the anion lies below the neutral."}, "checks_against_measurements": ["On 24 measured vertical ionisation energies of transition metals' compounds (d⁰ and d¹⁰ halides and oxides, metallocenes and two carbonyls), ωB97M-V is off by a mean of 0.22 eV (2.3%), which passes the limit of 5% that was set beforehand, as do its trends. It had no case like this one, so this counts as unchecked.", "On 23 measured adiabatic ionisation energies of transition metals' compounds (small oxides, carbonyls, Cp compounds and three monofluorides), ωB97M-V is off by a mean of 0.22 eV (2.9%), which passes the limit of 5% that was set beforehand, as do its trends. It had no case like this one, so this counts as unchecked.", "On 36 measured adiabatic electron affinities of transition metals' compounds (mostly oxides and carbonyls, with only two halides), ωB97M-V is off by a mean of 0.20 eV (9.8%), which passes the limit of 12% that was set beforehand, as do its trends. It had no case like this one, so this counts as unchecked.", "On 14 measured vertical detachment energies (two thirds of them of metal halides' closed-shell anions), ωB97M-V is off by a mean of 0.13 eV (2.7%), but that is too few to judge. It gave no value for 1 more. Its mean signed error is -2.0%, and its largest is 0.22 eV. Its differences between related molecules are 17% off, and 5 of the 5 that are clearly not zero have the right sign. The other methods' mean errors are PBE0-D3(BJ) 11.1% on 14, r²SCAN-D4 15.0% on 14, B2GP-PLYP-D3(BJ) 5.4% on 14, CCSD(T) 1.2% on 14.", "On 16 measured thresholds of dissociative ionisation (of halomethanes, three hydrides and three carbonyls), ωB97M-V is off by a mean of 0.25 eV (2.1%), which passes the limit of 3% that was set beforehand, as do its trends. It had no case like this one, so this counts as unchecked.", "Vertical affinities and the other thresholds have no check of their own."], "check_of_the_search": "120 of these molecules, of up to 25 atoms, were drawn at random and calculated again from other starts, with twice the search. Of 63 main-group ones, 59 kept their ionisation energies and adiabatic affinity within 0.05 eV (about 0.5% of an ionisation energy), and in 1 a value changed by over 0.2 eV or only one search found the ion. Of 57 with a transition metal, 54 kept their ionisation energies and adiabatic affinity within 0.05 eV (about 0.5% of an ionisation energy), and in none a value changed by over 0.2 eV or only one search found the ion.", "check_in_a_second_code": "Psi4 1.11 repeated ωB97M-V's single points for 56 small molecules drawn at random, from its own first guess and with no search for the electronic state. Of 99 adiabatic ionisation energies and affinities, 88 agree within 0.02 eV (about 0.2% of an ionisation energy, or 1% of an affinity), and 9 differ by over 0.1 eV. In 8 of those Psi4's total energies are the higher, as they would be if it stopped in a higher state. The median difference is 0.3 meV. ", "doubts": ["One determinant may give only part of the spin–orbit lowering of the free Ru, so thresholds that produce it may be too high.", "One determinant may give only part of the spin–orbit lowering of the free Ru⁺, so thresholds that produce it may be too high.", "One determinant may give only part of the spin–orbit lowering of the free Ru⁻, so thresholds that produce it may be too high.", "Some of these results are doubtful; see the notes after them."], "ionisation": {"vertical_ionisation_energy": {"eV": {"ωB97M-V": 8.24, "PBE0-D3(BJ)": 8.27, "r²SCAN-D4": 8.33, "B2GP-PLYP-D3(BJ)": 8.2, "CCSD(T)": 8.16}, "agreement": "They agree on its sign, and span 0.17 eV (2% of ωB97M-V's).", "of_which_eV": {"spin–orbit": 0.0}}, "adiabatic_ionisation_energy": {"eV": {"ωB97M-V": 8.23, "PBE0-D3(BJ)": 8.27, "r²SCAN-D4": 8.33, "B2GP-PLYP-D3(BJ)": 8.19, "CCSD(T)": 8.15}, "agreement": "They agree on its sign, and span 0.18 eV (2% of ωB97M-V's).", "of_which_eV": {"zero-point": 0.0, "spin–orbit": 0.0}}, "the_ion's_relaxation_from_the_neutral's_structure_in_ωB97M-V_eV": -0.01, "the_orbital_that_is_emptied_in_ωB97M-V": {"percent_on": {"Ru 4d": 100}, "rms_radius_Å": 1.0, "without_that_electron_it_is_a": "quintet"}}, "attachment": {"vertical_electron_affinity": {"eV": {"ωB97M-V": 0.65, "PBE0-D3(BJ)": 0.59, "r²SCAN-D4": 0.7, "B2GP-PLYP-D3(BJ)": 0.5, "CCSD(T)": 0.73}, "agreement": "They agree on its sign, and span 0.23 eV (35% of ωB97M-V's).", "of_which_eV": {"spin–orbit": 0.0}}, "adiabatic_electron_affinity": {"eV": {"ωB97M-V": 0.66, "PBE0-D3(BJ)": 0.6, "r²SCAN-D4": 0.71, "B2GP-PLYP-D3(BJ)": 0.51, "CCSD(T)": 0.74}, "agreement": "They agree on its sign, and span 0.23 eV (35% of ωB97M-V's).", "of_which_eV": {"zero-point": 0.01, "spin–orbit": 0.0}}, "anion's_vertical_detachment_energy": {"eV": {"ωB97M-V": 0.65, "PBE0-D3(BJ)": 0.59, "r²SCAN-D4": 0.7, "B2GP-PLYP-D3(BJ)": 0.5, "CCSD(T)": 0.73}, "agreement": "They agree on its sign, and span 0.23 eV (35% of ωB97M-V's).", "of_which_eV": {"spin–orbit": 0.0}}, "the_ion's_relaxation_from_the_neutral's_structure_in_ωB97M-V_eV": 0.0, "the_extra_electron's_orbital_in_the_relaxed_anion_in_ωB97M-V": {"percent_on": {"Ru 5s": 76, "Ru 4d": 14, "beyond the free atoms' filled and partly filled shells": 8}, "rms_radius_Å": 2.6, "without_that_electron_it_is_a": "quartet"}}, "breaking": {"a_threshold_is": "The least energy that an electron has to bring, for two parts at rest in their lowest forms. An ion can appear later than that, since no barrier or rate of breaking is calculated, and attachment happens only at the molecule's resonances, which aren't calculated either. A negative threshold means that the step gives out energy. To break a bond into neutrals or an ion pair, an electron usually has to excite the molecule first, which can take several eV more than the energy given. Only the breaks that are listed were calculated, and another, such as one within a ligand or the loss of H2 or HX, may need less.", "breaks": [{"parts": [{"species": "Ru", "name": "ruthenium atom", "spins": {"Ru": "quintet", "Ru⁺": "quartet", "Ru⁻": "quartet"}, "in_ωB97M-V_eV": {"adiabatic ionisation energy": 6.88, "adiabatic electron affinity": 0.95}}, {"species": "H", "name": "hydrogen atom", "spins": {"H": "doublet", "H⁺": "singlet", "H⁻": "singlet"}, "in_ωB97M-V_eV": {"adiabatic ionisation energy": 13.45, "adiabatic electron affinity": 0.76}}], "thresholds": [{"bond dissociation energy at 0 K": "RuH → Ru + H", "eV": {"ωB97M-V": 2.74, "PBE0-D3(BJ)": 2.56, "r²SCAN-D4": 2.7, "B2GP-PLYP-D3(BJ)": 2.53, "CCSD(T)": 2.63}, "agreement": "They agree on its sign, and span 0.21 eV (8% of ωB97M-V's).", "of_which_eV": {"zero-point": -0.12, "spin–orbit": -0.01}}, {"dissociative ionisation": "e⁻ + RuH → Ru⁺ + H + 2 e⁻", "eV": {"ωB97M-V": 9.62, "PBE0-D3(BJ)": 9.87, "r²SCAN-D4": 10.22, "B2GP-PLYP-D3(BJ)": 9.68, "CCSD(T)": 9.84}, "agreement": "They agree on its sign, and span 0.60 eV (6% of ωB97M-V's).", "of_which_eV": {"zero-point": -0.12, "spin–orbit": -0.16}, "dissociation_energy_of_RuH⁺_into_these_in_ωB97M-V_eV": 1.39}, {"dissociative ionisation": "e⁻ + RuH → Ru + H⁺ + 2 e⁻", "eV": {"ωB97M-V": 16.19, "PBE0-D3(BJ)": 16.2, "r²SCAN-D4": 16.31, "B2GP-PLYP-D3(BJ)": 16.1, "CCSD(T)": 16.23}, "agreement": "They agree on its sign, and span 0.21 eV (1% of ωB97M-V's).", "of_which_eV": {"zero-point": -0.12, "spin–orbit": -0.01}, "dissociation_energy_of_RuH⁺_into_these_in_ωB97M-V_eV": 7.96}, {"dissociative attachment": "e⁻ + RuH → Ru⁻ + H", "eV": {"ωB97M-V": 1.79, "PBE0-D3(BJ)": 1.78, "r²SCAN-D4": 1.86, "B2GP-PLYP-D3(BJ)": 1.67, "CCSD(T)": 1.6}, "agreement": "They agree on its sign, and span 0.26 eV (15% of ωB97M-V's).", "of_which_eV": {"zero-point": -0.12, "spin–orbit": -0.01}, "dissociation_energy_of_RuH⁻_into_these_in_ωB97M-V_eV": 2.45}, {"dissociative attachment": "e⁻ + RuH → Ru + H⁻", "eV": {"ωB97M-V": 1.97, "PBE0-D3(BJ)": 1.98, "r²SCAN-D4": 2.03, "B2GP-PLYP-D3(BJ)": 2.02, "CCSD(T)": 1.91}, "agreement": "They agree on its sign, and span 0.12 eV (6% of ωB97M-V's).", "of_which_eV": {"zero-point": -0.12, "spin–orbit": -0.01}, "dissociation_energy_of_RuH⁻_into_these_in_ωB97M-V_eV": 2.64}, {"ion pair": "e⁻ + RuH → Ru⁺ + H⁻ + e⁻", "eV": {"ωB97M-V": 8.86, "PBE0-D3(BJ)": 9.29, "r²SCAN-D4": 9.54, "B2GP-PLYP-D3(BJ)": 9.17, "CCSD(T)": 9.12}, "agreement": "They agree on its sign, and span 0.68 eV (8% of ωB97M-V's).", "of_which_eV": {"zero-point": -0.12, "spin–orbit": -0.16}}]}], "notes": ["In ωB97M-V the lowest dissociative ionisation here is e⁻ + RuH → Ru⁺ + H + 2 e⁻, at 9.62 eV. It's the lowest in the other methods too.", "In ωB97M-V the lowest dissociative attachment here is e⁻ + RuH → Ru⁻ + H, at 1.79 eV. It's the lowest in the other methods too."]}, "structures": [{"species": "RuH", "spin": "quartet", "⟨S²⟩_in_ωB97M-V": 3.76, "spins_relaxed": ["doublet", "quartet", "sextet"], "starts_relaxed": {"by the learned potential": 26, "by DFT": 9}, "in_ωB97X-D3(BJ)": {"parts": [{"part": "Ru", "count": 1, "Hirshfeld_charge_e": 0.15, "Hirshfeld_spin": 3.0}, {"part": "H", "count": 1, "distances_Å": {"Ru–H": 1.605}, "Hirshfeld_charge_e": -0.15, "Hirshfeld_spin": 0.0}], "zero_point_energy_eV": 0.117, "harmonic_wavenumbers_cm⁻¹": "1887", "atoms_Å": "Ru 0.000 0.000 0.000; H -0.815 -1.344 -0.328"}}, {"species": "RuH⁺", "spin": "quintet", "⟨S²⟩_in_ωB97M-V": 6.0, "spins_relaxed": ["singlet", "triplet", "quintet"], "electronic_energies_of_other_low_spins_over_this_one_eV": {"triplet": {"ωB97M-V": -0.2, "PBE0-D3(BJ)": 0.06, "r²SCAN-D4": 0.15, "B2GP-PLYP-D3(BJ)": 0.05}, "singlet": {"ωB97M-V": 0.23, "PBE0-D3(BJ)": 0.49, "r²SCAN-D4": 0.47, "B2GP-PLYP-D3(BJ)": 0.51, "note": "This is a mixture of spins (⟨S²⟩ is 1.02 in ωB97M-V), so the pure singlet's gap may differ much."}}, "starts_relaxed": {"by DFT": 12}, "in_ωB97X-D3(BJ)": {"parts": [{"part": "Ru", "count": 1, "Hirshfeld_charge_e": 1.0, "Hirshfeld_spin": 3.81}, {"part": "H", "count": 1, "distances_Å": {"Ru–H": 1.643}, "Hirshfeld_charge_e": 0.0, "Hirshfeld_spin": 0.18}], "zero_point_energy_eV": 0.119, "harmonic_wavenumbers_cm⁻¹": "1923", "atoms_Å": "Ru 0.000 0.000 0.000; H -0.865 -1.363 -0.305"}}, {"species": "RuH⁻", "spin": "triplet", "⟨S²⟩_in_ωB97M-V": 2.32, "spins_relaxed": ["singlet", "triplet", "quintet"], "electronic_energies_of_other_low_spins_over_this_one_eV": {"quintet": {"ωB97M-V": 0.34, "PBE0-D3(BJ)": 0.31, "r²SCAN-D4": 0.33, "B2GP-PLYP-D3(BJ)": 0.17}, "singlet": {"ωB97M-V": 0.5, "PBE0-D3(BJ)": 0.51, "r²SCAN-D4": 0.46, "B2GP-PLYP-D3(BJ)": 0.33, "note": "This is a mixture of spins (⟨S²⟩ is 1.00 in ωB97M-V), so the pure singlet's gap may differ much. It's probably about twice as large."}}, "starts_relaxed": {"by DFT": 12}, "in_ωB97X-D3(BJ)": {"parts": [{"part": "Ru", "count": 1, "Hirshfeld_charge_e": -0.77, "Hirshfeld_spin": 2.01}, {"part": "H", "count": 1, "distances_Å": {"Ru–H": 1.618}, "Hirshfeld_charge_e": -0.23, "Hirshfeld_spin": -0.01}], "zero_point_energy_eV": 0.105, "harmonic_wavenumbers_cm⁻¹": "1696", "atoms_Å": "Ru 0.000 0.000 0.000; H -0.885 -1.320 -0.303"}}], "notes_on_the_results": {"doubts": ["The spin–orbit shift, which is only rough for a transition metal's ions, is 0.16 eV for e⁻ + RuH → Ru⁺ + H⁻ + e⁻ (and over 0.1 eV for 1 more threshold).", "The methods disagree on the spin of RuH⁺: the triplet is lower in ωB97M-V, by up to 0.20 eV. The relaxed RuH⁺ is taken as the quintet in every method.", "In ωB97M-V, RuH⁻ is a mixture of spins (⟨S²⟩ is 2.32, against 2.00 for a pure triplet), and no energy is corrected for that.", "The lowest state of RuH⁺ at the neutral's structure differs from the neutral's by more than one electron's orbital, so a spectrum's first strong band may be another's.", "In ωB97M-V, RuH⁻ at the neutral's structure is a mixture of spins (⟨S²⟩ is 2.30, against 2.00 for a pure triplet), and no energy is corrected for that."]}, "run_times": ["search over shapes, conformers and spins, with the learned potential OrbMol-v2 (2 atoms): 12 s on 4 vCPUs (AMD EPYC).", "ωB97X-D3(BJ) relaxations of a neutral species, with its vibrations, and its single points in four functionals and with spin–orbit coupling, and its ions at that structure, its Hartree–Fock orbitals and its dipole in small fields, in PySCF, 3 runs (1 to 2 atoms): 6 to 232 s each on 4 vCPUs (AMD EPYC).", "CCSD(T) in a quadruple-zeta basis, in PySCF, 9 runs (1 to 2 atoms): 4 to 128 s each on 4 vCPUs (AMD EPYC).", "ωB97X-D3(BJ) relaxations of a cation, with its vibrations, and its single points in four functionals and with spin–orbit coupling, in PySCF, 3 runs (1 to 2 atoms): 4 to 173 s each on 4 vCPUs (AMD EPYC).", "ωB97X-D3(BJ) relaxations of an anion, with its vibrations, and its single points in four functionals and with spin–orbit coupling, in PySCF, 3 runs (1 to 2 atoms): 4 to 175 s each on 4 vCPUs (AMD EPYC)."]}